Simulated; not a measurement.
{"formula": "Sc2VRu3", "space_group": "Cmmm", "property": "plasma frequency and Fermi velocity", "method": {"name": "r²SCAN", "program": "The DFT code and BoltzTraP2 26.3.1", "known_error": "In our tests on 28 metals, its plasma frequencies missed the measured ones by 13% in the median and were mostly too high, most of all in the magnets Fe and FeSn, at 1.7 and 2.6 times the measured."}, "notes": ["BoltzTraP2 interpolated the bands from 478 irreducible k-points. The sums over the Fermi surface are at 300 K, without spin–orbit coupling. The plasma frequency is Drude's, unscreened. All electrons are taken to have one mean free path λ, which isn't calculated. Correlations that make electrons heavier are left out."], "structure": {"cell": {"a": 4.402, "b": 13.188, "c": 6.304}, "sites": [["Sc", "2a", 0, 0, 0], ["Sc", "2d", 0, 0, 0.5], ["Sc", "4i", 0, 0.3338, 0], ["V", "4j", 0, 0.3327, 0.5], ["Ru", "4l", 0, 0.5, 0.2636], ["Ru", "8n", 0, 0.1723, 0.2697]], "relaxed_in": "r²SCAN", "starting_structure": "a calculated one from the Alexandria database"}, "values": {"plasma_frequency_eV": 4.87, "rms_fermi_velocity_1e5_m_per_s": 6.77, "resistivity_times_mean_free_path_1e-16_ohm_m2": 14.8, "lowest_plasma_frequency_eV": 4.63, "highest_plasma_frequency_eV": 5.12, "resistivity_times_mean_free_path_along_best_axis_1e-16_ohm_m2": 13.3, "resistivity_times_mean_free_path_along_worst_axis_1e-16_ohm_m2": 16.8}, "ground_state": {"method": "r²SCAN", "program": "dft", "energy_above_hull_meV_per_atom": 0, "magnetic_order": "none"}, "notes_on_the_results": {"notes": ["The plasma frequency is 5.12 eV along a, 4.85 along b and 4.63 along c, with a root mean square of 4.87. On their own k-mesh, these sums have 0.30 states per eV and atom at the Fermi level.", "The resistivity times λ is 13.3 × 10⁻¹⁶ Ω m² along a, 14.7 along b and 16.8 along c, with a harmonic mean of 14.8."]}, "run_times": {"this_property": ["r²SCAN single point with band energies, 5 runs (12 atoms, 270 k-points): from 12 s (bands at 83 k-points) to 22 s (bands at 320 k-points) on 16 vCPUs, summing to 81 s.", "BoltzTraP2, band interpolation and Boltzmann transport, 3 runs (12 atoms): from 7 s (6 bands, 83 irreducible k-points) to 9 s (8 bands, 192 irreducible k-points) on 4 vCPUs (AMD EPYC), summing to 23 s.", "Together these used 23 vCPU-minutes."]}}